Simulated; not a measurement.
{"material": "amorphous SiO₂/largely crystalline HfO₂ with an oxide layer of V, at 3.6×10¹⁴ cations/cm²", "family": "thinner and thicker dipole layers between amorphous silica and largely crystalline hafnia", "design": {"dopant": "V", "codopant": null, "share": 50, "cations": 4}, "added_cations_1e14_per_cm2": {"V": 3.63}, "method": "Learned potentials made this structure. NEP89 quenched the two films, and PET-MAD relaxed them, and then, with every mass set to 25 u, melted the middle of the stack at 5000 K, held it at 3200 K for 4.5 ps, cooled it to 1400 K in 9 ps and then to 100 K, and relaxed it. r²SCAN at 500 eV (PAW, Γ point, dipole correction) then relaxed it for up to 12 steps, towards 0.12 eV/Å. Atoms tagged 0 stayed where the potentials put them, and those tagged 2 moved as one body. The undoped stacks' and crystalline oxides' values were calculated beforehand in the DFT code, with the same PAW files. A threshold shift is the vacuum step of a blank, which is the same stack with a layer of HfO₂, less this stack's. The blank's layer has as many cations as this one. What HSE06 adds to the blank is taken from a blank with eight. No cell was tested for whether bonds still join the silica to the hafnia.", "check_against_measurements": "At this dose the method failed its check. With La, Al and Y, mean shifts from the blank were 0.165 V off, where predicting no shift gives 0.166, though the three came out in the measured order. From the stack with no layer, which wasn't the check's zero, they were 0.05 V off. The measured values were interpolated or scaled from other doses, and the other elements and quantities are unchecked at this one. No measured shift was compared for V.", "limits": "There is no silicon channel, gate metal or fixed charge, and the layer was put at the interface by hand. The potentials have no explicit long-range electrostatics. PET-MAD's energies favour large dipoles more than r²SCAN's do, so it probably exaggerates differences between layers. The slab's free faces can set its gap. The melt's height is fixed by an assumed volume for each oxide, which the added thickness mostly repeats.", "note": "This is one small glass. Its step scatters from glass to glass by 0.6 to 1.2 V, depending on the layer, so only the mean of many is a prediction. A state's shares are as the DFT code divides it among the atoms, and another division would give other shares.", "zero_of_the_shifts": "The blank only adds HfO₂ to HfO₂, which should shift nothing, yet its vacuum step lies 0.21 ± 0.05 V from that of the stack with no layer, for an unknown cause. So the zero of these shifts is unsure by about that much, and those from the blank were mostly more negative than the measured ones. This layer's mean shift is negative from the blank and positive from the stack with no layer, so the calculation doesn't show which way it moves a threshold.", "threshold_shift_of_all_cells_V": {"mean": -0.183, "standard_error": 0.064, "cells": 127, "mean_from_the_stack_with_no_layer": 0.032}, "r2SCAN": {"vacuum_step_hafnia_less_silica_eV": -1.931, "slab_gap_eV": 2.0, "highest_filled_state_shares": {"O": 0.95, "Si": 0.0, "Hf": 0.05, "V": 0.0}, "lowest_empty_state_shares": {"O": 0.24, "Si": 0.0, "Hf": 0.03, "V": 0.73}, "threshold_shift_V": 0.225, "largest_force_left_eV_per_angstrom": 0.105, "dopants": {"V": {"effective_coordination_number": 4.19, "oxygen_bond_angstrom": 1.747, "share_of_its_oxygens_on_Si": 0.18, "share_of_its_oxygens_on_Hf": 0.76}}, "Si_O_Si_bridges": 45, "oxygens_on_one_Si": 6, "O_O_bonds": 0}, "structure_from_the_learned_potentials": {"cell_angstrom": [10.5, 10.5, 28.0], "elements": "O O O O O Si Si O Si Si Si Si O O O O O O Si O O O Si O Si Si O Si Si O O O O O O Si O O O O Si O O O O Si Si Si O O O Si Si Si O O O O O O O Si O O O Si O O Si Si O O Hf Hf O Hf Hf O Hf O O O O O Hf O O O O Hf O O Hf Hf Hf Hf Hf O Hf O O Hf Hf O O O O O O O O Hf O O Hf O Hf O O O O O Hf O O Hf O O O O O Hf O O O O Hf O Hf O O O Hf O O V O O O O O V V O O O O V", "tags": "11100010101011010011110001001100010111001110101101010011110111000111000021212112221112111112212111112221211122222222222121111112212221112112122211111111111111", "positions_angstrom": [[7.511, 0.677, 9.71], [1.318, 7.98, 9.511], [9.724, 8.413, 12.504], [3.056, 2.138, 5.128], [9.836, 2.84, 7.421], [6.588, 8.017, 8.378], [9.504, 6.882, 12.004], [6.633, 6.939, 7.174], [2.876, 8.275, 9.218], [5.746, 5.693, 6.686], [5.71, 3.401, 11.201], [9.728, 3.36, 5.867], [9.407, 9.447, 10.145], [3.024, 2.315, 14.078], [7.892, 8.933, 8.223], [0.539, 0.073, 11.713], [4.562, 0.267, 6.296], [6.863, 2.815, 7.361], [6.566, 6.534, 11.291], [2.336, 1.925, 11.469], [6.68, 2.196, 11.743], [6.606, 7.239, 9.809], [1.737, 2.535, 5.962], [1.404, 1.349, 7.038], [3.181, 6.99, 6.541], [0.717, 6.487, 9.707], [0.522, 5.616, 8.37], [4.098, 9.515, 7.162], [9.63, 9.791, 11.697], [4.025, 9.502, 13.097], [2.936, 9.624, 8.314], [5.341, 8.984, 8.051], [10.031, 4.957, 5.992], [10.234, 2.47, 12.026], [1.696, 6.51, 6.14], [0.799, 1.569, 11.144], [3.748, 8.512, 10.564], [2.857, 6.478, 13.073], [3.284, 7.019, 8.176], [5.412, 4.876, 8.047], [3.769, 9.648, 14.709], [0.506, 1.702, 9.556], [6.222, 4.941, 11.171], [1.871, 3.975, 6.73], [4.398, 3.417, 12.109], [6.883, 3.196, 5.766], [1.654, 5.648, 12.359], [2.96, 2.921, 12.603], [3.531, 8.483, 6.039], [1.918, 4.126, 12.699], [0.426, 2.668, 5.006], [4.769, 8.906, 11.791], [5.512, 3.273, 8.161], [0.095, 1.511, 7.994], [9.782, 6.635, 10.419], [7.946, 6.517, 12.155], [1.75, 5.779, 10.739], [3.346, 8.153, 15.192], [6.562, 4.777, 5.637], [5.828, 10.089, 11.367], [8.337, 0.192, 12.17], [8.548, 10.15, 8.992], [9.449, 0.382, 7.896], [4.343, 6.039, 5.961], [8.344, 2.953, 5.159], [7.037, 0.676, 11.278], [5.401, 2.888, 9.697], [5.551, 7.504, 12.121], [0.892, 5.282, 6.832], [4.426, 1.811, 5.919], [4.299, 2.592, 7.342], [5.72, 2.302, 5.071], [7.367, 1.73, 22.564], [0.304, 2.804, 18.858], [2.114, 0.586, 22.983], [0.367, 7.986, 18.885], [3.866, 1.736, 22.563], [5.643, 9.335, 19.203], [9.163, 0.115, 17.74], [2.111, 5.84, 22.991], [0.364, 2.99, 20.985], [9.114, 8.279, 22.933], [7.317, 6.221, 17.48], [2.056, 9.379, 19.398], [3.768, 2.744, 18.764], [5.619, 0.586, 22.987], [2.2, 5.57, 15.557], [3.75, 6.76, 17.341], [2.008, 1.389, 19.26], [7.298, 2.636, 18.814], [3.606, 9.799, 17.673], [0.362, 5.515, 21.177], [3.862, 6.99, 22.561], [1.708, 1.724, 15.413], [9.115, 9.647, 21.454], [5.371, 5.491, 17.361], [7.302, 7.811, 18.865], [5.752, 4.06, 19.086], [9.24, 5.436, 17.616], [0.343, 3.246, 14.653], [9.112, 5.838, 22.994], [0.363, 1.732, 22.564], [5.616, 9.651, 21.458], [5.434, 1.551, 18.652], [5.614, 5.842, 22.99], [2.082, 6.866, 19.182], [9.115, 1.561, 19.135], [2.078, 4.039, 19.327], [7.367, 0.264, 21.166], [5.614, 3.028, 22.938], [9.115, 3.024, 22.946], [2.113, 9.653, 21.455], [2.111, 8.281, 22.927], [0.363, 8.241, 20.974], [7.365, 6.987, 22.563], [0.363, 0.268, 21.168], [9.114, 4.397, 21.472], [7.374, 2.987, 20.985], [5.61, 8.282, 22.933], [0.565, 9.538, 17.509], [3.865, 8.242, 20.975], [9.128, 6.875, 19.119], [2.054, 5.469, 17.64], [7.433, 1.153, 17.268], [3.744, 4.189, 17.415], [5.795, 10.415, 17.381], [10.418, 0.849, 14.379], [7.369, 8.236, 20.977], [3.863, 5.514, 21.178], [2.937, 1.652, 17.095], [3.868, 0.268, 21.171], [5.614, 4.402, 21.469], [2.116, 3.027, 22.938], [8.62, 5.219, 15.462], [9.157, 4.168, 19.352], [7.496, 9.17, 17.342], [0.362, 6.989, 22.56], [6.186, 3.981, 16.01], [3.825, 8.057, 18.889], [9.113, 0.581, 22.984], [9.168, 9.4, 19.319], [7.366, 5.514, 21.177], [2.111, 4.4, 21.467], [3.866, 2.99, 20.982], [5.079, 10.181, 15.521], [2.028, 0.138, 17.985], [0.342, 6.687, 17.296], [0.401, 1.383, 17.221], [8.182, 2.634, 14.31], [5.5, 6.832, 19.051], [2.4, 10.434, 15.085], [3.38, 6.482, 14.789], [9.838, 2.282, 13.767], [0.126, 6.029, 12.812], [8.359, 3.467, 17.226], [4.894, 5.92, 15.208], [0.448, 4.159, 17.391], [7.789, 3.797, 15.601]]}, "structure_after_r2SCAN": {"cell_angstrom": [10.5, 10.5, 28.0], "elements": "O O O O O Si Si O Si Si Si Si O O O O O O Si O O O Si O Si Si O Si Si O O O O O O Si O O O O Si O O O O Si Si Si O O O Si Si Si O O O O O O O Si O O O Si O O Si Si O O Hf Hf O Hf Hf O Hf O O O O O Hf O O O O Hf O O Hf Hf Hf Hf Hf O Hf O O Hf Hf O O O O O O O O Hf O O Hf O Hf O O O O O Hf O O Hf O O O O O Hf O O O O Hf O Hf O O O Hf O O V O O O O O V V O O O O V", "tags": "11100010101011010011110001001100010111001110101101010011110111000111000021212112221112111112212111112221211122222222222121111112212221112112122211111111111111", "positions_angstrom": [[7.485, 0.64, 9.719], [1.298, 7.974, 9.503], [9.645, 8.346, 12.509], [3.056, 2.138, 5.128], [9.836, 2.84, 7.421], [6.588, 8.017, 8.378], [9.444, 6.822, 11.984], [6.633, 6.939, 7.174], [2.854, 8.267, 9.199], [5.746, 5.693, 6.686], [5.643, 3.339, 11.209], [9.728, 3.36, 5.867], [9.381, 9.425, 10.146], [2.872, 2.215, 14.114], [7.892, 8.933, 8.223], [0.515, -0.019, 11.722], [4.562, 0.267, 6.296], [6.863, 2.815, 7.361], [6.508, 6.477, 11.267], [2.313, 1.804, 11.494], [6.639, 2.145, 11.728], [6.586, 7.219, 9.804], [1.737, 2.535, 5.962], [1.404, 1.349, 7.038], [3.181, 6.99, 6.541], [0.69, 6.486, 9.704], [0.522, 5.616, 8.37], [4.098, 9.515, 7.162], [9.588, 9.73, 11.705], [3.907, 9.366, 13.056], [2.936, 9.624, 8.314], [5.341, 8.984, 8.051], [10.031, 4.957, 5.992], [10.19, 2.372, 11.998], [1.696, 6.51, 6.14], [0.778, 1.472, 11.14], [3.732, 8.478, 10.537], [2.749, 6.37, 13.1], [3.284, 7.019, 8.176], [5.412, 4.876, 8.047], [3.559, 9.459, 14.64], [0.506, 1.658, 9.558], [6.127, 4.892, 11.18], [1.871, 3.975, 6.73], [4.357, 3.295, 12.164], [6.883, 3.196, 5.766], [1.568, 5.545, 12.341], [2.898, 2.816, 12.631], [3.531, 8.483, 6.039], [1.844, 4.02, 12.646], [0.426, 2.668, 5.006], [4.728, 8.84, 11.774], [5.512, 3.273, 8.161], [0.095, 1.511, 7.994], [9.748, 6.634, 10.4], [7.892, 6.439, 12.12], [1.701, 5.753, 10.738], [3.13, 7.981, 15.161], [6.562, 4.777, 5.637], [5.791, 10.036, 11.402], [8.299, 0.146, 12.178], [8.546, 10.146, 8.989], [9.449, 0.382, 7.896], [4.343, 6.039, 5.961], [8.344, 2.953, 5.159], [6.998, 0.623, 11.279], [5.357, 2.866, 9.692], [5.5, 7.439, 12.109], [0.892, 5.282, 6.832], [4.426, 1.811, 5.919], [4.299, 2.592, 7.342], [5.72, 2.302, 5.071], [7.07, 1.277, 22.477], [0.024, 2.403, 18.778], [1.817, 0.133, 22.896], [0.078, 7.582, 18.795], [3.569, 1.284, 22.477], [5.339, 8.929, 19.129], [8.881, -0.29, 17.661], [1.814, 5.387, 22.904], [0.066, 2.537, 20.898], [8.817, 7.826, 22.846], [7.032, 5.821, 17.436], [1.758, 8.95, 19.306], [3.539, 2.409, 18.691], [5.322, 0.133, 22.9], [1.975, 5.286, 15.461], [3.437, 6.457, 17.192], [1.7, 0.952, 19.222], [7.042, 2.252, 18.721], [3.298, 9.472, 17.594], [0.064, 5.062, 21.09], [3.564, 6.537, 22.474], [1.519, 1.524, 15.364], [8.817, 9.194, 21.368], [5.078, 5.161, 17.225], [7.015, 7.404, 18.784], [5.455, 3.647, 19.014], [8.957, 5.047, 17.533], [0.185, 3.087, 14.607], [8.814, 5.385, 22.907], [0.066, 1.28, 22.477], [5.318, 9.198, 21.372], [5.172, 1.166, 18.589], [5.316, 5.389, 22.904], [1.801, 6.446, 19.086], [8.842, 1.147, 19.049], [1.797, 3.613, 19.235], [7.069, -0.188, 21.079], [5.316, 2.575, 22.852], [8.818, 2.572, 22.86], [1.816, 9.2, 21.368], [1.814, 7.828, 22.84], [0.066, 7.788, 20.887], [7.067, 6.534, 22.476], [0.066, -0.185, 21.082], [8.816, 3.944, 21.385], [7.076, 2.534, 20.898], [5.313, 7.829, 22.846], [0.284, 9.154, 17.428], [3.568, 7.789, 20.888], [8.845, 6.457, 19.049], [1.763, 5.094, 17.534], [7.174, 0.772, 17.195], [3.481, 3.872, 17.344], [5.536, 10.057, 17.334], [10.26, 0.7, 14.312], [7.072, 7.784, 20.89], [3.566, 5.061, 21.091], [2.662, 1.37, 17.078], [3.57, -0.185, 21.084], [5.317, 3.949, 21.382], [1.819, 2.574, 22.852], [8.365, 4.924, 15.416], [8.847, 3.725, 19.256], [7.204, 8.777, 17.277], [0.065, 6.536, 22.474], [5.891, 3.654, 15.882], [3.518, 7.691, 18.786], [8.816, 0.128, 22.898], [8.871, 8.971, 19.229], [7.069, 5.061, 21.09], [1.814, 3.947, 21.381], [3.569, 2.537, 20.895], [4.854, 9.967, 15.479], [1.727, -0.212, 17.925], [0.047, 6.303, 17.207], [0.158, 1.002, 17.158], [7.993, 2.412, 14.197], [5.179, 6.445, 18.932], [2.188, 10.255, 14.943], [3.175, 6.29, 14.825], [9.687, 2.137, 13.696], [0.044, 5.936, 12.786], [8.068, 3.087, 17.101], [4.716, 5.72, 15.161], [0.172, 3.765, 17.313], [7.507, 3.505, 15.494]]}, "run_times": ["melt and quench of 2 cells with the learned potential PET-MAD, 64 runs (158 atoms): 4,164 to 5,514 s each on 4 vCPUs (AMD EPYC).", "r²SCAN relaxation, 128 runs (158 atoms): 107 to 878 s each on 16 vCPUs (AMD EPYC, Intel Xeon).", "HSE06 single point, 4 runs (158 atoms): 490 to 1,251 s each on 16 vCPUs (AMD EPYC, Intel Xeon)."]}